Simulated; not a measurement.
{"formula": "Y3RhIn3Sn2", "space_group": "P-62m", "property": "plasma frequency and Fermi velocity", "method": {"name": "r²SCAN", "program": "The DFT code and BoltzTraP2 26.3.1", "known_error": "In our tests on 28 metals, its plasma frequencies missed the measured ones by 13% in the median and were mostly too high, most of all in the magnets Fe and FeSn, at 1.7 and 2.6 times the measured."}, "notes": ["BoltzTraP2 interpolated the bands from 209 irreducible k-points. The sums over the Fermi surface are at 300 K, without spin–orbit coupling. The plasma frequency is Drude's, unscreened. All electrons are taken to have one mean free path λ, which isn't calculated. Correlations that make electrons heavier are left out."], "values": {"plasma_frequency_eV": 2.85, "rms_fermi_velocity_1e5_m_per_s": 5.28, "resistivity_times_mean_free_path_1e-16_ohm_m2": 32.7, "lowest_plasma_frequency_eV": 2.83, "highest_plasma_frequency_eV": 2.89, "resistivity_times_mean_free_path_along_best_axis_1e-16_ohm_m2": 28.6, "resistivity_times_mean_free_path_along_worst_axis_1e-16_ohm_m2": 35.1}, "structure": {"cell": {"a": 7.525, "c": 4.407}, "sites": [["Y", "3f", 0.3914, 0, 0], ["Rh", "1a", 0, 0, 0], ["In", "3g", 0.766, 0, 0.5], ["Sn", "2d", "1/3", "2/3", 0.5]], "relaxed_in": "r²SCAN", "starting_structure": "a calculated one from the Alexandria database"}, "ground_state": {"method": "r²SCAN", "program": "dft", "energy_above_hull_meV_per_atom": 0, "magnetic_order": "none"}, "notes_on_the_results": {"notes": ["The plasma frequency is 2.83 eV in the ab plane and 2.89 along c, with a root mean square of 2.85. On their own k-mesh, these sums have 0.27 states per eV and atom at the Fermi level.", "The resistivity times λ is 35.1 × 10⁻¹⁶ Ω m² in the ab plane and 28.6 along c, with a harmonic mean of 32.7."]}, "run_times": {"this_property": ["r²SCAN single point with band energies, 2 runs (9 atoms, 243 k-points): 18 s (bands at 42 k-points) and 37 s (bands at 96 k-points) on 4 vCPUs (AMD EPYC).", "r²SCAN single point with band energies, 3 runs (9 atoms, 243 k-points): from 18 s (bands at 209 k-points) to 22 s (bands at 320 k-points) on 16 vCPUs (AMD EPYC), summing to 62 s.", "BoltzTraP2, band interpolation and Boltzmann transport, 3 runs (9 atoms, 6 bands): from 4 s (42 irreducible k-points) to 5 s (209 irreducible k-points) on 4 vCPUs (AMD EPYC), summing to 13 s.", "Together these used 21 vCPU-minutes."]}}